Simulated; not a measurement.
{"formula": "Ni5GeSe2", "space_group": "I4/mmm", "property": "electric field gradients and quadrupole couplings", "method": {"name": "r²SCAN+rVV10", "program": "our DFT code", "known_error": "In our tests on 74 crystals, none a known magnet or with a U, 83 quadrupole couplings lay typically 10% from the measured ones, but small ones can be far off, and in four salts with nearly degenerate d orbitals Fe's Mössbauer splittings were mostly 1.6 to 3 times too large."}, "notes": ["The gradients are for atoms at rest. Vzz is the tensor's principal value of largest size. A coupling is the size of eQVzz/h, for the isotope's tabulated quadrupole moment Q (Stone, IAEA, INDC(NDS)-0833, 2021). A site's number counts its element's sites in the structure's order.", "The gradients are those of the magnetic state, whose order, uneven filling of the orbitals or slight distortion can give a site a gradient or an asymmetry that the structure's symmetry forbids. Where it makes a site's atoms differ, the largest is given. An NQR line leaves out the hyperfine field of that order, which would split it."], "caution": "Some of these results are doubtful; see the notes after them.", "structure": {"cell": {"a": 3.576, "c": 17.91}, "sites": [["Ni", "2a", 0, 0, 0], ["Ni", "8g", 0, 0.5, 0.0963], ["Ge", "2b", 0, 0, 0.5], ["Se", "4e", 0, 0, 0.1785]], "relaxed_in": "r²SCAN+rVV10", "starting_structure": "a calculated one from the Open Quantum Materials Database"}, "values": {"sites": {"Ni1": {"Vzz_1e21_V_per_m2": -2.95, "asymmetry": 0.0, "isotope": "61Ni", "quadrupole_coupling_size_MHz": 11.6, "highest_NQR_line_MHz": 5.78}, "Ni2": {"Vzz_1e21_V_per_m2": 1.68, "asymmetry": 0.28, "isotope": "61Ni", "quadrupole_coupling_size_MHz": 6.59, "highest_NQR_line_MHz": 3.34}, "Ge": {"Vzz_1e21_V_per_m2": -1.59, "asymmetry": 0.0, "Vzz_axis": "along c", "isotope": "73Ge", "quadrupole_coupling_size_MHz": 7.51, "highest_NQR_line_MHz": 1.25}, "Se": {"Vzz_1e21_V_per_m2": -2.87, "asymmetry": 0.0}}}, "ground_state": {"method": "r²SCAN+rVV10", "program": "our DFT code", "energy_above_hull_meV_per_atom": 0, "magnetic_order": "antiferromagnetic"}, "notes_on_the_results": {"notes": ["By Löwdin's projections, Ge's p orbital along the axis of Vzz holds 1.11 electrons, and the two across it 1.06 each on average. These counts move charge from anions to cations, so they compare only between sites with like neighbours, and to about 0.03 electron. In our tests an imbalance of under 0.2 electron followed the gradient poorly.", "The gradient at Ni1 and Ni2 is less sure than the known error says. In our repeats of gradients over 0.3 × 10²¹ V/m² that passed our other checks, our DFT code's and VASP's sizes differed by over a quarter at 17 of 48 sites of Ni and 12 of 44 of Ir, against 4% of all others.", "At Ni1, Ni2 and Se, a coarser mesh of k-points may change the gradient by up to a quarter, or by 0.04 × 10²¹ V/m² where it is small.", "The remaining notes are on the crystal's structure and ground state.", "DFT often gives a metal weak moments that the real one lacks, so this one's may not be real."]}, "run_times": {"this_property": ["Our DFT code, r²SCAN+rVV10 single point with electric field gradients, 2 runs (8 atoms, spin-polarised): 2.0 min (1,944 k-points) and 3.5 min (3,456 k-points) on 16 vCPUs (AMD EPYC).", "Our DFT code, r²SCAN+rVV10 single point (8 atoms, 800 k-points, spin-polarised): 50 s on 16 vCPUs (AMD EPYC).", "Together these used 1.7 vCPU-hours."]}}